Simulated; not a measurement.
{"formula": "MnInF4", "space_group": "P-1", "property": "phonon spectrum", "method": {"name": "harmonic phonons by finite displacements in r²SCAN+U", "program": "Our DFT code for the forces and phonopy 4.13 for the interpolation, with our own scripts for the force constants and sums", "known_error": "In our tests of r²SCAN, 11 of 136 crystals with a measured structure had an imaginary mode, and in 7 crystals whose lowest mode was at 20i to 73i cm⁻¹, VASP's lay within 9 cm⁻¹ of it."}, "notes": ["The force constants are from frozen waves at 8 distinct wavevectors, on a superlattice that is at least 10 Å across.", "The LO–TO splitting is from Born charges and ε∞ found by perturbation theory in our DFT code with PBEsol+U, on the crystal as relaxed in PBEsol+U, with a U of 3.9 eV on Mn, so the longitudinal modes and the highest frequency are less sure than the rest.", "The optical frequencies at Γ are without the shift of the longitudinal modes.", "The zone's boundary is listed only where a wave doubles the cell.", "The dispersion's lines are in the reciprocal axes of the conventional cell, and run from Γ up to the wave that doubles the primitive cell. A point with * is interpolated, which is least sure for the lowest branches, and can make a real mode imaginary. At ζ = 0 the longitudinal modes have their shift for that direction.", "A negative frequency is an imaginary one.", "Wavevectors q are in the reciprocal axes of the conventional cell.", "The remaining notes are on the crystal's structure and ground state.", "In our tests on five chlorides and bromides, the gap in r²SCAN with a U was up to 1.5 eV too narrow. We have tested no fluoride, whose gap may be several eV too narrow.", "r²SCAN+U can choose the wrong magnetic order, or give one to a crystal that really has none."], "caution": "Some of these results are doubtful; see the notes after them.", "structure": {"cell": {"a": 5.142, "b": 5.072, "c": 6.855, "alpha": 106.76, "beta": 111.11, "gamma": 99.29}, "sites": [["Mn", "1a", 0, 0, 0], ["Mn", "1e", 0.5, 0.5, 0], ["In", "2i", 0.1961, 0.7278, 0.4948], ["F", "2i", 0.0655, 0.0718, 0.7251], ["F", "2i", 0.1213, 0.6256, 0.8991], ["F", "2i", 0.4318, 0.2396, 0.1935], ["F", "2i", 0.4955, 0.7914, 0.3511]], "relaxed_in": "r²SCAN+U (U = 1.7 eV on Mn)", "starting_structure": "a calculated one from the Alexandria database"}, "values": {"has_imaginary_modes": true, "most_imaginary_frequency_cm-1": -67, "most_imaginary_at": "q = (1/2, 1/2, 1/2)", "highest_frequency_cm-1": 492, "optical_frequencies_at_gamma_cm-1": [-64, 57, 85, 95, 102, 103, 117, 138, 154, 162, 167, 177, 185, 205, 214, 228, 231, 238, 239, 247, 251, 281, 288, 305, 322, 327, 340, 366, 382, 388, 412, 424, 449], "highest_longitudinal_frequency_at_gamma_cm-1": 492, "frequencies_at_zone_boundary_cm-1": {"q = (1/2, 1/2, 1/2)": [-67, 43, 59, 73, 81, 96, 106, 111, 112, 126, 137, 142, 161, 167, 181, 196, 196, 218, 219, 242, 249, 254, 259, 271, 275, 291, 331, 336, 342, 346, 365, 381, 392, 405, 439, 451], "q = (1/2, 0, 0)": [-47, 35, 49, 66, 87, 94, 108, 113, 115, 142, 148, 151, 165, 165, 178, 187, 205, 208, 216, 225, 226, 244, 250, 265, 277, 292, 321, 322, 327, 351, 366, 385, 399, 436, 443, 466], "q = (0, 1/2, 1/2)": [-32, 63, 67, 82, 87, 91, 113, 119, 121, 136, 140, 154, 163, 172, 178, 181, 202, 203, 211, 222, 225, 248, 249, 276, 292, 292, 304, 314, 337, 358, 363, 393, 402, 433, 438, 460], "q = (1/2, 0, 1/2)": [-6, 24, 68, 69, 76, 99, 100, 105, 121, 139, 140, 161, 170, 177, 183, 188, 192, 200, 216, 218, 227, 231, 262, 267, 282, 292, 309, 312, 339, 347, 361, 401, 407, 408, 447, 483], "q = (1/2, 1/2, 0)": [22, 30, 42, 80, 86, 94, 100, 110, 115, 131, 141, 152, 162, 165, 184, 191, 205, 210, 217, 235, 248, 253, 253, 269, 280, 287, 319, 332, 342, 350, 360, 381, 403, 405, 448, 453], "q = (0, 0, 1/2)": [23, 28, 57, 58, 76, 77, 85, 99, 116, 135, 142, 145, 161, 163, 174, 189, 201, 212, 221, 228, 238, 247, 253, 271, 284, 295, 317, 323, 331, 361, 392, 397, 405, 416, 447, 463], "q = (0, 1/2, 0)": [30, 48, 71, 73, 84, 104, 108, 121, 124, 130, 145, 156, 159, 187, 190, 193, 195, 205, 210, 216, 233, 246, 268, 276, 279, 286, 309, 310, 328, 349, 352, 386, 411, 419, 459, 459]}, "dispersion_cm-1": {"(ζ, 0, 0)": {"ζ = 0": [-58, 0, 0, 0, 65, 85, 96, 102, 111, 135, 138, 154, 162, 175, 182, 189, 205, 221, 228, 231, 239, 247, 249, 252, 286, 288, 311, 323, 327, 340, 366, 388, 404, 424, 449, 491], "ζ = 1/4*": [-56, 29, 41, 65, 73, 90, 97, 102, 126, 131, 142, 151, 155, 170, 184, 191, 205, 212, 217, 233, 239, 239, 252, 264, 278, 292, 314, 323, 327, 347, 357, 387, 400, 432, 446, 483], "ζ = 1/2": [-47, 35, 49, 66, 87, 94, 108, 113, 115, 142, 148, 151, 165, 165, 178, 187, 205, 208, 216, 225, 226, 244, 250, 265, 277, 292, 321, 322, 327, 351, 366, 385, 399, 436, 443, 466]}, "(0, ζ, 0)": {"ζ = 0": [0, 0, 0, 4, 68, 85, 96, 102, 117, 122, 138, 154, 162, 176, 182, 205, 214, 215, 229, 231, 239, 244, 247, 277, 284, 288, 313, 327, 340, 348, 366, 384, 392, 424, 449, 456], "ζ = 1/4*": [29, 36, 47, 70, 78, 86, 90, 111, 113, 127, 147, 149, 166, 177, 181, 196, 203, 214, 222, 234, 237, 245, 253, 272, 286, 288, 308, 319, 335, 347, 363, 386, 396, 425, 455, 458], "ζ = 1/2": [30, 48, 71, 73, 84, 104, 108, 121, 124, 130, 145, 156, 159, 187, 190, 193, 195, 205, 210, 216, 233, 246, 268, 276, 279, 286, 309, 310, 328, 349, 352, 386, 411, 419, 459, 459]}, "(0, 0, ζ)": {"ζ = 0": [-33, 0, 0, 0, 77, 85, 96, 102, 105, 138, 150, 154, 162, 167, 177, 205, 208, 227, 228, 231, 239, 239, 247, 265, 283, 288, 319, 327, 340, 366, 373, 386, 391, 424, 449, 459], "ζ = 1/4*": [-16, 28, 34, 64, 72, 77, 88, 101, 107, 134, 146, 150, 154, 166, 182, 201, 206, 211, 226, 230, 238, 244, 248, 266, 284, 296, 317, 327, 329, 363, 387, 392, 393, 423, 448, 461], "ζ = 1/2": [23, 28, 57, 58, 76, 77, 85, 99, 116, 135, 142, 145, 161, 163, 174, 189, 201, 212, 221, 228, 238, 247, 253, 271, 284, 295, 317, 323, 331, 361, 392, 397, 405, 416, 447, 463]}}, "density_of_states": {"bin_width_cm-1": 25, "percent_of_modes": [1, 3, 5, 8, 7, 7, 7, 7, 7, 7, 6, 5, 5, 5, 4, 4, 4, 3, 3, 0], "percent_imaginary": 2.2}, "mean_frequency_cm-1": null, "zero_point_energy_meV_per_atom": null, "vibrational_entropy_J_per_K_mol_atoms": null, "isochoric_heat_capacity_J_per_K_mol_atoms": null}, "ground_state": {"method": "r²SCAN+U", "program": "our DFT code", "energy_above_hull_meV_per_atom": 54, "magnetic_order": "antiferromagnetic"}, "notes_on_the_results": {"notes": ["There are imaginary modes at 5 of the 8 wavevectors that were calculated. The lowest calculated mode is 67i cm⁻¹ at q = (1/2, 1/2, 1/2). It has 53% of its kinetic energy on Mn, 34% on F and 13% on In. Mn moves furthest. So the crystal would distort at 0 K, unless zero-point motion prevents it. Heat can make such a structure stable, which harmonic phonons can't show.", "The sums over the modes don't count as values, since they need every mode to be real. With every imaginary mode, which is 2.2% of all, taken as a real one of the same size, the sums over the zone give a mean frequency of 224 cm⁻¹, a zero-point energy of 41.7 meV per atom, and at 298 K an entropy of 29.1 and a heat capacity of 22.2 J/(K·mol of atoms).", "The forces are those of its calculated antiferromagnetic order at 0 K."]}, "run_times": {"this_property": ["Our DFT code, r²SCAN+U single point, 178 runs (spin-polarised): from 14 s (24 atoms, 108 k-points) to 2.1 min (48 atoms, 54 k-points) on 16 vCPUs, summing to 3.0 h.", "Our DFT code, PBEsol+U single point (24 atoms, 32 k-points, spin-polarised): 24 s on 4 vCPUs (Intel Xeon).", "Our DFT code, PBEsol+U single point (24 atoms, 144 k-points, spin-polarised): 22 s on 16 vCPUs (Intel Xeon).", "Our DFT code, PBEsol+U relaxation (24 atoms, 32 k-points, spin-polarised, 7 steps): 19 s on 16 vCPUs (Intel Xeon).", "Our DFT code, PBEsol+U single point with band energies, 2 runs (24 atoms, 144 k-points, spin-polarised): 29 s (bands at 47 k-points) and 45 s (bands at 130 k-points) on 16 vCPUs (Intel Xeon).", "Our DFT code, PBEsol+U DFPT permittivity and Born charges with their ground state (24 atoms, 60 k-points, further k-points of its own for the field's response, spin-polarised): 2.1 min on 16 vCPUs (Intel Xeon).", "phonopy, phonon spectrum and thermal properties from given force constants (12 atoms): 7 s on 4 vCPUs (AMD EPYC).", "phonopy, phonon density of states from given force constants (12 atoms): 3 s on 4 vCPUs (AMD EPYC).", "phonopy, phonon dispersion from given force constants (12 atoms): 2 s on 4 vCPUs (AMD EPYC).", "Together these used 50 vCPU-hours."]}}